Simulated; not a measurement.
{"formula": "CoP3", "space_group": "Im-3", "property": "Seebeck coefficient against doping and temperature", "of": {"carriers": "electrons"}, "method": {"name": "Boltzmann equation at a constant relaxation time, on r²SCAN's bands with spin–orbit coupling", "program": "The DFT code and BoltzTraP2 26.3.1", "known_error": "In our tests on six undoped semimetals at 300 K, it had the wrong sign in four, and missed the measured coefficients by 9 to 177 μV/K. In later tests with the DFT code on ScAs and WSi₂, whose bands overlap by over 1 eV, it had the right signs, and missed their small coefficients by up to 7 μV/K. In our tests on 18 doped crystals with gaps under 1 eV in r²SCAN, it missed 76 measured coefficients by 24 μV/K in the median, and nine in ten by under 100."}, "notes": ["BoltzTraP2 interpolated the bands from 244 k-points that symmetry leaves distinct, and misses further points near the edges by about 1 meV.", "Each mass is that of one parabolic band with as many electrons and the same conductivity or Seebeck coefficient. Those are of the electrons alone, and count the undoped crystal's own among them.", "While one sign of carrier conducts, the coefficient depends on how the relaxation time changes with energy, and not on its length. The second set of values has scattering in proportion to the density of states, which in doped crystals missed measurements by more, nearly always falling short, and sometimes had the wrong sign. Among undoped semimetals it had the measured sign in CoSi, NbP, NbAs, TaAs and ScAs, but on r²SCAN's bands not in Fe₂VAl.", "Doping only moves the Fermi level in the static crystal's bands, which is crude at 10²¹ per cm³. Phonon drag and polarons are left out, and whether the crystal can be so doped or so heated isn't calculated."], "caution": "Some of these results are doubtful; see the notes after them.", "values": {"net_doping_per_cm3": [1e+18, 1e+19, 1e+20, 1e+21], "seebeck_coefficient_microvolt_per_K": {"300 K": [-6, -30, -151, -101], "600 K": [7, -5, -101, -154], "900 K": [11, 4, -59, -171]}, "seebeck_coefficient_with_scattering_by_density_of_states_microvolt_per_K": {"300 K": [48, 56, 105, 33], "600 K": [45, 47, 70, 114], "900 K": [42, 44, 58, 113]}, "conductivity_over_relaxation_time_1e18_per_ohm_m_s": {"300 K": [2.9, 2.8, 4.1, 22], "600 K": [5.6, 5.6, 5.9, 22], "900 K": [8.8, 8.7, 8.6, 23]}, "undoped_seebeck_coefficient_microvolt_per_K": {"300 K": -3, "600 K": 8, "900 K": 11}, "undoped_seebeck_coefficient_with_scattering_by_density_of_states_microvolt_per_K": {"300 K": 48, "600 K": 44, "900 K": 42}, "undoped_conductivity_over_relaxation_time_1e18_per_ohm_m_s": {"300 K": 2.9, "600 K": 5.7, "900 K": 8.9}, "undoped_carriers_of_each_sign_per_cm3": {"300 K": 1.6e+19, "600 K": 3.8e+19, "900 K": 6.8e+19}, "fermi_level_above_the_conduction_band_bottom_eV": {"300 K": [-0.06, -0.06, -0.01, 0.07], "600 K": [-0.14, -0.13, -0.08, 0.05], "900 K": [-0.21, -0.21, -0.15, 0.02]}, "conductivity_mass_in_electron_masses": {"300 K": [1.1, 1.1, 1.1, 1.3], "600 K": [1.2, 1.2, 1.2, 1.3], "900 K": [1.3, 1.3, 1.3, 1.4]}, "seebeck_mass_in_electron_masses": {"300 K": [4.0, 4.0, 4.0, 3.8], "600 K": [3.7, 3.7, 3.7, 3.6], "900 K": [3.4, 3.4, 3.4, 3.2]}, "highest_power_factor_over_relaxation_time_1e10_W_per_m_K2_s": {"300 K": 24, "600 K": 54, "900 K": 66}, "doping_at_that_power_factor_per_cm3": {"300 K": 6e+20, "600 K": 1e+21, "900 K": 1e+21}, "seebeck_coefficient_at_that_power_factor_microvolt_per_K": {"300 K": -127, "600 K": -154, "900 K": -171}, "overlap_of_these_bands_eV": 0.07}, "structure": {"cell": {"a": 7.69}, "sites": [["Co", "8c", 0.25, 0.25, 0.25], ["P", "24g", 0, 0.1455, 0.3478]], "relaxed_in": "r²SCAN", "starting_structure": "a measured one from the Crystallography Open Database"}, "ground_state": {"method": "r²SCAN", "program": "dft", "energy_above_hull_meV_per_atom": 0, "magnetic_order": "none"}, "notes_on_the_results": {"notes": ["The undoped crystal's own electrons and holes change the coefficient by 10 μV/K or more up to 10²⁰ per cm³ at 300 K, up to 10²¹ at 600 K and up to 10²¹ at 900 K, and the second set's often at heavier doping and lower temperature too. Those values, of which some even have their sign reversed, hang on the overlap, and on giving electrons and holes the same relaxation time. r²SCAN can close a real gap. HSE06 gives these bands a gap of 0.17 eV.", "The bands have an overlap of 0.07 eV, against an overlap of 0.07 eV without spin–orbit coupling. A narrow gap or an overlap can change much with the method, and these results with it.", "Within 0.3 eV of their bottom, the conduction bands have minima at H (one valley, shared by 2 bands), at a point near k = (0.28, 0, 0) (6 valleys) and at H (one valley, 0.04 eV higher). Here k is in the reciprocal axes of the conventional cell. Valleys with a barrier of under 15 meV between them count as one.", "If the real crystal has a gap, even HSE06 may leave it too narrow or closed, since the structure was relaxed without one, which can move the bonds that set it.", "The undoped values hang on the overlap, and the coefficient above all on the assumption that electrons and holes have the same relaxation time. At 300 K the two sets disagree even in its sign, so the bands alone don't settle it.", "The highest power factor is sought among the dopings of 10¹⁷ to 10²¹ per cm³ that give the coefficient the carriers' own sign, and leave the Fermi level within 0.5 eV of the overlap. At 600 and 900 K it is still rising at one of those limits.", "The remaining notes are on the crystal's structure and ground state.", "The ground state's bands, in r²SCAN, touch or overlap only slightly, and that functional can close a real gap."]}, "run_times": {"this_property": ["r²SCAN+SOC single point with band energies, 4 runs (16 atoms, 256 k-points): from 17 s (bands at 18 k-points) to 45 s (bands at 141 k-points) on 16 vCPUs (AMD EPYC), summing to 1.9 min.", "BoltzTraP2, band interpolation and Boltzmann transport (16 atoms, 7 bands, 244 irreducible k-points): 7 s on 4 vCPUs (Intel Xeon).", "BoltzTraP2, band interpolation and search for valleys (16 atoms, 7 bands, 244 irreducible k-points): 7 s on 4 vCPUs (Intel Xeon).", "Together these used 32 vCPU-minutes."]}}